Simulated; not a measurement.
{"formula": "As2Te5", "space_group": "C2/m", "property": "band gap", "method": {"name": "HSE06, without phonons or spin–orbit coupling, but for the values that name the coupling", "program": "dft", "known_error": "In our tests HSE06 closed several narrow gaps, of up to 0.3 eV, and an optical one of 0.75 eV. A zero can also be false where the real crystal has a lower symmetry."}, "notes": ["The calculation keeps the crystal's symmetry, so it could miss a gap that needs orbitals or charges to order, or atoms to pair."], "caution": "The crystal's structure or ground state is in some doubt; see the notes after the results.", "values": {"band_gap_eV": 0.0, "band_gap_with_spin_orbit_eV": 0.0}, "structure": {"cell": {"a": 14.142, "b": 4.037, "c": 8.481, "beta": 115.83}, "sites": [["As", "4i", 0.2816, 0, 0.1531], ["Te", "2a", 0, 0, 0], ["Te", "4i", 0.2174, 0, 0.6366], ["Te", "4i", 0.5132, 0, 0.7489]], "relaxed_in": "r²SCAN+rVV10", "starting_structure": "a calculated one from the Open Quantum Materials Database"}, "ground_state": {"method": "r²SCAN+rVV10", "program": "dft", "energy_above_hull_meV_per_atom": 46, "band_gap_eV": 0.0, "band_gap_with_spin_orbit_eV": 0.0, "magnetic_order": "none"}, "notes_on_the_results": {"notes": ["The valence and conduction bands overlap, by at least 0.03 eV.", "When HSE06 is made self-consistent with spin–orbit coupling, any gap is still under 0.05 eV.", "The remaining notes are on the crystal's structure and ground state.", "The crystal's relaxation moved far from the starting structure.", "The ground state's bands, in r²SCAN+rVV10, touch or overlap only slightly, and that functional can close a real gap."]}, "run_times": {"this_property": ["HSE06 single point with band energies (7 atoms, 80 k-points, bands at 5 k-points): 2.1 min on 16 vCPUs (AMD EPYC).", "HSE06+SOC single point with band energies (7 atoms, 80 k-points, bands at 2 k-points): 6.9 min on 32 vCPUs (AMD EPYC).", "Together these used 4.2 vCPU-hours."]}}